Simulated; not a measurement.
{"formula": "AgNb2Se2S4", "space_group": "C2/m", "property": "Bader charges", "method": {"name": "r²SCAN+rVV10, with Bader's analysis of the density", "program": "our DFT code", "known_error": "In our tests on over 100 crystals, our DFT code's and VASP's mean charges of an element differed by 0.01 e in the median, and by about 0.3 e at most, in perchlorates, where our DFT code's match a calculation with all the electrons."}, "notes": ["Sites are numbered by element in the order of the structure's list, and are given only where an element's atoms differ by 0.05 e or more.", "A Bader charge is not an oxidation state: in a salt it's usually smaller, and in an alloy it also counts how the atoms share the space.", "Our own script averages the atoms' charges, and gives any maximum of the density on a bond between two like atoms of a non-metal or metalloid to those atoms.", "Electrons between the atoms, as in an electride, count as an atom's unless the density has a maximum there."], "values": {"mean_charges_e": {"Ag": 0.37, "Nb": 1.85, "Se": -0.52, "S": -0.76}, "charges_of_unlike_sites_e": {"S1": -0.73, "S2": -0.78}, "mean_basin_volumes_Å3": {"Ag": 19.0, "Nb": 12.1, "Se": 26.2, "S": 23.0}}, "structure": {"cell": {"a": 12.282, "b": 3.292, "c": 10.089, "beta": 113.09}, "sites": [["Ag", "2a", 0, 0, 0], ["Nb", "4i", 0.3138, 0, 0.7029], ["Se", "4i", 0.0096, 0, 0.2608], ["S", "4i", 0.2173, 0, 0.1323], ["S", "4i", 0.3334, 0, 0.4537]], "relaxed_in": "r²SCAN+rVV10", "starting_structure": "a calculated one from the Open Quantum Materials Database"}, "ground_state": {"method": "r²SCAN+rVV10", "program": "our DFT code", "energy_above_hull_meV_per_atom": 82, "magnetic_order": "none"}, "run_times": {"this_property": ["Our DFT code, r²SCAN+rVV10 single point with Bader charges (9 atoms, 480 k-points): 9 s on 16 vCPUs (AMD EPYC)."]}}